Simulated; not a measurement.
{"formula": "Pd2ZrAl", "space_group": "R-3m", "property": "orbital make-up of the electronic states", "method": {"name": "r²SCAN, with Löwdin's projections of the states", "program": "our DFT code", "known_error": "In our tests on 61 crystals, our DFT code and VASP agreed within 0.05 eV on a centre and 1 point on a share nine times in ten, but another choice of orbitals often changes a share by 10 to 60% of itself, and typically moves a centre by 0.1 eV, or by 0.3 for an early metal's d and 0.7 for a metal's p."}, "notes": ["Our DFT code projects the states on free atoms' orbitals, made orthogonal by Löwdin's method, and our own script averages over energy, so counts and shares are approximate.", "A shell's centre is the mean energy of the middle 80% of its filled states, over all its element's atoms, and its marks are the means around their 10% and 90% points. Its count includes its share of the bonds, so a formally empty shell has one too.", "Energies are from the Fermi level, and states are counted down to −12 eV, or −17 for Zr 4d and Al 3p. A shell may have gaps between its marks, so its centre is a mean and needn't be a level. Weight in a distant band can pull a mark far out, and the centre too.", "Densities of states are of both spins, and are converged to about 5%, except beside narrow peaks and in dips. Those at the Fermi level are averaged over about 0.1 eV, so beside a steep edge they take in its tail.", "The rest of the states lies in shells that aren't named, such as most elements' outer s, or in no orbital, as between the atoms. Most metals' empty p shells aren't projected on, so their neighbours' counts and shares take in part of that weight."], "caution": "The crystal's structure or ground state is in some doubt; see the notes after the results.", "structure": {"cell": {"a": 4.461, "c": 11.574}, "sites": [["Pd", "6c", 0, 0, 0.2372], ["Zr", "3a", 0, 0, 0], ["Al", "3b", 0, 0, 0.5]], "relaxed_in": "r²SCAN", "starting_structure": "a calculated one from the Alexandria database"}, "values": {"filled_shells": {"Pd 4d": {"electrons_per_atom": 9.2, "centre_eV": -3.81, "lower_mark_eV": -5.1, "upper_mark_eV": -2.2}, "Zr 4d": {"electrons_per_atom": 2.9, "centre_eV": -2.87, "lower_mark_eV": -5.6, "upper_mark_eV": -0.4}, "Al 3p": {"electrons_per_atom": 2.4, "centre_eV": -3.11, "lower_mark_eV": -5.5, "upper_mark_eV": -0.5}}, "states_at_the_fermi_level_per_eV_per_atom": 0.52, "mean_states_per_eV_per_atom_in_ranges_from_the_fermi_level": {"−1.5 to 0 eV": 0.55, "−0.3 to 0 eV": 0.52, "0 to 0.3 eV": 0.52, "0 to 1.5 eV": 0.45}, "shares_at_the_fermi_level_percent": {"Zr 4d": 42, "Pd 4d": 27, "Al 3p": 20, "the rest": 11}, "states_at_the_fermi_level_per_eV_per_atom_of_its_element": {"Pd 4d": 0.28, "Zr 4d": 0.88, "Al 3p": 0.41}}, "ground_state": {"method": "r²SCAN", "program": "our DFT code", "energy_above_hull_meV_per_atom": 22, "magnetic_order": "none"}, "notes_on_the_results": {"notes": ["Within 1.5 eV of the Fermi level the density of states, per eV and atom and averaged over about 0.1 eV, is highest (0.78) at −0.95 eV. It stays above half of that from −1.28 to +0.58 eV. Within 1.5 eV of the Fermi level it is lowest (0.22) at the lower end of that range.", "The remaining notes are on the crystal's structure and ground state.", "The crystal lies 22 meV per atom above another structure of this formula, one from OQMD in space group P6_3/mmc."]}, "run_times": {"this_property": ["Our DFT code, r²SCAN single point with density of states (4 atoms, 10×10×10 k-mesh, 18×18×18 k-mesh for the density of states): 63 s on 4 vCPUs (Intel Xeon)."]}}